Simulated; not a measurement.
{"formula": "Cu2CdGeSe4", "space_group": "I-42m", "property": "Pockels effect", "method": {"name": "r²SCAN perturbation theory for χ⁽²⁾, the Raman tensors, the Born charges and the vibrations at Γ, in a clamped cell at 0 K and at low optical frequency", "program": "The DFT code, with our own scripts for combining those by Veithen, Gonze and Ghosez's formula", "known_error": "The error of these figures isn't known, since our tests against measurement counted no such run."}, "notes": ["The remaining notes are on the crystal's structure and ground state.", "r²SCAN puts Cu's and Ag's filled d levels too high, so such a compound's gap is typically 0.6 to 1.1 eV too narrow, and can close."], "caution": "Some of these results are doubtful; see the notes after them.", "structure": {"cell": {"a": 5.774, "c": 11.083}, "sites": [["Cu", "4d", 0, 0.5, 0.25], ["Cd", "2a", 0, 0, 0], ["Ge", "2b", 0, 0, 0.5], ["Se", "8i", 0.2306, 0.2306, 0.3647]], "relaxed_in": "r²SCAN", "starting_structure": "a calculated one from the Materials Project"}, "values": {"largest_r_pm_per_V": null, "largest_n3r_pm_per_V": null, "largest_n3r_over_the_permittivity_along_the_field_pm_per_V": null}, "ground_state": {"method": "r²SCAN", "program": "dft", "energy_above_hull_meV_per_atom": 3, "magnetic_order": "none"}, "notes_on_the_results": {"notes": ["This run failed a check, so its figures are only in these notes, as calculated, and aren't given as values. In r²SCAN the gap is only 0.16 eV, which is too small for us to rely on a response of third order. In r²SCAN the least direct gap is only 0.16 eV, which is too small for us to rely on a response of third order. The program's own bound on the numerical error of its third-order response, in r²SCAN, stayed over a quarter of the largest entry on the meshes that were tried. In r²SCAN the least direct gap is only 0.16 eV, which is too small for us to rely on the response to a field. The response to a field didn't converge with the k-points. The DFT code puts the error of ε∞ at 16.", "The electrons' response keeps r²SCAN's own gap, which is about 0.2 eV on its k-mesh, though a mesh can miss the band edges. The cell is clamped, as above its acoustic resonances, so the part that a piezoelectric strain adds is left out.", "r in pm/V, with its electrons' and its ions' parts in brackets, and x, y and z along a, b and c: r₆₃ = +13.2 (+13.2, +0.01), r₄₁ = +13.1 (+12.6, +0.56), and symmetry gives the rest.", "The largest coefficient for any polarisation of the light and direction of the field is 15.2 pm/V, for light polarised at θ = 55° from z and φ = 45° from x, and a field at θ = 54° from z and φ = 45° from x. The clamped permittivity along that field is 15.0.", "Of that coefficient, taken as positive, the electrons give +14.8 pm/V and the ions +0.43. The ions' largest parts come from the vibrations at 179 cm⁻¹ (+0.92 pm/V, with its kinetic energy 62% on Se, 24% on Cu and 11% on Cd), 247 cm⁻¹ (−0.44 pm/V, with 57% on Ge and 43% on Se) and 187 cm⁻¹ (+0.42 pm/V, with 59% on Se and 37% on Cu).", "The electrons' refractive index n at low frequency is 3.422 for light polarised across c and 3.508 along it. A field E changes the refractive index n by −n³rE/2.", "The product n³r reaches 624 pm/V, for about the same light and field as r.", "The ratio of n³r to the clamped permittivity along the field reaches 41.7 pm/V, for about the same light and field as r.", "The k-points, the basis and the real-space grids leave an error of up to about 725% of the largest entry of χ⁽²⁾ or of the Raman tensors. That is the program's own bound, whose part from the k-points was 2 to 25 times the true error in our tests. Where copper's 3d shell is filled, it lies too high in r²SCAN, which tends to make the gap far too narrow, so the electrons' response may be several times too large.", "The remaining notes are on the crystal's structure and ground state.", "Learned potentials relaxed some other structures of this formula and put them higher, and DFT didn't calculate them, so one may still be lower."]}, "run_times": {"this_property": ["r²SCAN DFPT Raman tensors and χ⁽²⁾ with their ground state, 2 runs (8 atoms): 13 min (4×4×4 k-mesh, 8×8×8 k-mesh for the field's response in a reduced basis) and 99 min (6×6×6 k-mesh, 1,200-point k-mesh for the field's response in a reduced basis) on 16 vCPUs.", "r²SCAN DFPT Γ-point phonons, permittivity and Born charges with their ground state (8 atoms, 200 k-points, 800-point k-mesh for the field's response in a reduced basis): 6.5 min on 16 vCPUs (AMD EPYC).", "r²SCAN DFPT permittivity and Born charges with their ground state (8 atoms, 800 k-points, 1,920-point k-mesh for the field's response in a reduced basis): 8.4 min on 32 vCPUs (AMD EPYC).", "Together these used 36 vCPU-hours."]}}